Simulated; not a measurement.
{"formula": "LiCmTi2O6", "space_group": "Pmc2_1", "property": "relaxed structure and formation energy", "method": {"name": "r²SCAN", "program": "dft", "known_error": "On compounds of Pa to Cm in our tests, with or without rVV10, it missed over 50 measured formation enthalpies by 0.07 to 0.08 eV per atom and 147 volumes by 2.2% on average."}, "notes": ["DFT took every step of the relaxation. No distortion of lower symmetry was looked for, except any that an order of spins or orbitals brings, so the crystal may be unstable against one.", "The values with spin–orbit coupling rest on a further run, with no atom moved and the spins started along c. All the others leave it out. With Pa to Cm we haven't tested the coupling's effect on the formation energy against measurement, and it can differ much between functionals and between programs.", "The hull is built from a list of measured and predicted phases of these elements, in the same method. Most of those were relaxed by a learned potential and then loosely by DFT, which in a few left the potential's cell as it was.", "In our tests the cohesive energies of 22 transition metals missed by 0.4 eV per atom on average, and a compound carries its elements' errors in proportion.", "In our tests the cohesive energies of Th to Cm missed by up to 1 eV per atom.", "The density takes Cm's mass number as 247.", "A label such as O1 counts that element's sites, in the structure's order.", "Nearly all the compounds of Cm from which the hull is built are copies of like elements' compounds, so a missing competing phase is likelier than usual.", "Curium has no stable isotope, so this crystal is radioactive.", "The gap in r²SCAN is typically 20 to 30% too narrow, by our tests.", "With spin–orbit coupling a gap in r²SCAN is usually too narrow, so it needn't be nearer the real one than the gap without.", "r²SCAN can choose the wrong magnetic order, or give one to a crystal that really has none."], "values": {"formation_energy_eV_per_atom": -3.287, "energy_above_hull_meV_per_atom": 7, "cohesive_energy_eV_per_atom": 6.46, "band_gap_eV": 2.61, "gap_is_direct": false, "least_direct_gap_eV": 2.65, "density_g_per_cm3": 6.62, "volume_Å3_per_atom": 11.18, "magnetic_order": "antiferromagnetic", "kind_of_order_is_decided_in_this_method": true, "net_moment_μB_per_formula_unit": 0.0, "formation_energy_with_spin_orbit_eV_per_atom": -3.28, "band_gap_with_spin_orbit_eV": 2.05, "dimensions_of_bonding": 3, "is_polar": true, "nearest_neighbours_Å": {"Ti–O": 1.82, "Li–O": 2.04, "Cm–O": 2.35}, "neighbours": {"Li": "4 O (1 at 2.04, 2 at 2.05 and 1 at 2.07 Å) [LiO₄, with angles of 85, 102, 103 and 128°; 2 more O at 2.77 Å]", "Cm": "8 O at 2.35 to 2.56 Å [1 more O at 3.03 Å]", "Ti": "6 O at 1.82 to 2.21 Å [TiO₆ octahedron, uneven bonds, angles 77 to 103°]", "O1": "2 Ti at 1.88 Å and 2 Li at 2.04 and 2.07 Å", "O2": "2 Ti at 2.07 Å (154° apart) and 2 Cm at 2.35 and 2.40 Å", "O3": "2 Ti at 1.82 and 2.09 Å, 1 Li at 2.05 Å and 1 Cm at 2.56 Å", "O4": "2 Ti at 1.87 and 2.21 Å and 2 Cm at 2.39 and 2.44 Å"}, "shortest_distances_of_other_pairs_Å": {"Li–Ti": 2.86, "Cm–Ti": 3.32, "Li–Li": 3.55, "Ti–Ti": 3.55, "Cm–Cm": 3.72, "Li–Cm": 3.82}, "lowest_mixture_of_other_formulas": [{"formula": "Cm2Ti4O11", "space_group": "C2/c", "share_of_atoms": 0.425, "formation_energy_eV_per_atom": -3.452, "structure_is_by_analogy": true}, {"formula": "Li2TiO3", "space_group": "C2/c", "share_of_atoms": 0.3, "formation_energy_eV_per_atom": -2.871, "structure_is_from": "the Materials Project"}, {"formula": "Cm2Ti2O7", "space_group": "P2_1", "share_of_atoms": 0.275, "formation_energy_eV_per_atom": -3.513, "structure_is_by_analogy": true}], "energy_above_that_mixture_meV_per_atom": 7}, "structure": {"cell": {"a": 7.596, "b": 5.311, "c": 5.543}, "sites": [["Li", "2a", 0, 0.2088, 0], ["Cm", "2b", 0.5, 0.2335, 0.0735], ["Ti", "4c", 0.2337, 0.2642, 0.6], ["O", "2a", 0, 0.1515, 0.6302], ["O", "2b", 0.5, 0.3323, 0.6512], ["O", "4c", 0.2118, 0.4397, 0.9369], ["O", "4c", 0.3004, 0.0437, 0.353]], "relaxed_in": "r²SCAN", "before_relaxation": {"source": "a guess, made by putting other elements into another crystal's structure, with its cell estimated from like compounds, by learned potentials and a fit to DFT's volumes", "space_group": "Pmc2_1", "cell": {"a": 7.576, "b": 5.316, "c": 5.535}, "sites": [["Li", "2a", 0, 0.2157, 0], ["Cm", "2b", 0.5, 0.2356, 0.072], ["Ti", "4c", 0.2339, 0.2618, 0.5962], ["O", "2a", 0, 0.1499, 0.629], ["O", "2b", 0.5, 0.3286, 0.6481], ["O", "4c", 0.2129, 0.4443, 0.9335], ["O", "4c", 0.2998, 0.0417, 0.3527]]}}, "notes_on_the_results": {"notes": ["Through its 4 O, Li shares edges with 2 Ti, and corners with 2 Li (Li–O–Li 119°), 2 Cm and 4 Ti. Through its 8 O, Cm shares faces with 2 Ti, edges with 2 Cm and 4 Ti, and corners with 2 Li, 2 Cm and 2 Ti. Through its 6 O, Ti shares a face with 1 Cm, edges with 1 Li and 2 Cm, and corners with 2 Li, 1 Cm and 6 Ti (Ti–O–Ti 141 to 154°).", "The formation energy is relative to bcc Li, antiferromagnetic distorted double hcp Cm, ω-Ti (lower in r²SCAN than its usual form) and O₂ molecules.", "No other structure of this formula was found to lie lower.", "The relaxed crystal is itself among the listed phases, one built by analogy with a form of LiNdTi₂O₆.", "The band gap is indirect, from the zone-boundary point k = (0.5, 0, 0.5) to a point near k = (0, 0.14, 0.14). The least direct gap lies at a point near k = (0.33, 0, 0). Here k is in the reciprocal axes of the conventional cell."]}, "run_times": {"relaxation_and_ground_state": ["r²SCAN single point, 10 runs (spin-polarised): from 54 s (20 atoms, 36 k-points, light settings) to 2.3 min (20 atoms, 54 k-points) on 4 vCPUs (Intel Xeon), summing to 17 min.", "r²SCAN single point, 10 runs (spin-polarised): from 29 s (40 atoms, 24 k-points, light settings) to 2.0 min (20 atoms, 200 k-points) on 16 vCPUs (Intel Xeon), summing to 9.1 min.", "r²SCAN relaxation (20 atoms, 54 k-points, spin-polarised, 11 steps): 2.3 min on 16 vCPUs (Intel Xeon).", "r²SCAN single point with band energies, 4 runs (20 atoms, spin-polarised): from 46 s (36 k-points, bands at 14 k-points) to 2.7 min (200 k-points, bands at 102 k-points) on 16 vCPUs (Intel Xeon), summing to 7.0 min.", "r²SCAN+SOC single point with band energies, 2 runs (20 atoms, 36 k-points): 3.1 min (bands at 14 k-points) and 15 min (with a search for the band edges over many further k-points) on 16 vCPUs (Intel Xeon).", "Together these used 11 vCPU-hours."]}}